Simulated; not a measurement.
{"formula": "AgCuSnTe3", "space_group": "P2_1/m", "property": "orbital make-up of the electronic states", "method": {"name": "r²SCAN+rVV10, with Löwdin's projections of the states", "program": "our DFT code", "known_error": "In our tests on 61 crystals, our DFT code and VASP agreed within 0.05 eV on a centre and 1 point on a share nine times in ten, but another choice of orbitals often changes a share by 10 to 60% of itself, and typically moves a centre by 0.1 eV, or by 0.3 for an early metal's d and 0.7 for a metal's p."}, "notes": ["Our DFT code projects the states on free atoms' orbitals, made orthogonal by Löwdin's method, and our own script averages over energy, so counts and shares are approximate.", "A shell's centre is the mean energy of the middle 80% of its filled states, over all its element's atoms, and its marks are the means around their 10% and 90% points. Its count includes its share of the bonds, so a formally empty shell has one too.", "Energies are from the Fermi level, and states are counted down to −12 eV, or −17 for Sn 5s, Sn 5p, Te 5s and Te 5p. A shell may have gaps between its marks, so its centre is a mean and needn't be a level. Weight in a distant band can pull a mark far out, and the centre too.", "Densities of states are of both spins, and are converged to about 5%, except beside narrow peaks and in dips. Those at the Fermi level are averaged over about 0.1 eV, so beside a steep edge they take in its tail.", "The rest of the states lies in shells that aren't named, such as most elements' outer s, or in no orbital, as between the atoms. Most metals' empty p shells aren't projected on, so their neighbours' counts and shares take in part of that weight.", "These states are calculated without spin–orbit coupling, which would split Sn 5p and Te 5p."], "structure": {"cell": {"a": 8.3, "b": 4.295, "c": 8.791, "beta": 85.86}, "sites": [["Ag", "2e", 0.1413, 0.25, 0.3345], ["Cu", "2e", 0.5786, 0.25, 0.9912], ["Sn", "2e", 0.6427, 0.25, 0.3208], ["Te", "2e", 0.0969, 0.25, 0.6611], ["Te", "2e", 0.2484, 0.25, 1.0138], ["Te", "2e", 0.6167, 0.25, 0.6632]], "relaxed_in": "r²SCAN+rVV10", "starting_structure": "a calculated one from the Alexandria database"}, "values": {"filled_shells": {"Ag 4d": {"electrons_per_atom": 9.8, "centre_eV": -4.59, "lower_mark_eV": -5.3, "upper_mark_eV": -3.3}, "Cu 3d": {"electrons_per_atom": 9.7, "centre_eV": -2.95, "lower_mark_eV": -4.1, "upper_mark_eV": -1.8}, "Sn 5s": {"electrons_per_atom": 1.7, "centre_eV": -6.49, "lower_mark_eV": -10.0, "upper_mark_eV": -1.4}, "Sn 5p": {"electrons_per_atom": 2.1, "centre_eV": null, "lower_mark_eV": null, "upper_mark_eV": -1.0}, "Te 5s": {"electrons_per_atom": 1.8, "centre_eV": -11.39, "lower_mark_eV": -12.4, "upper_mark_eV": -6.7}, "Te 5p": {"electrons_per_atom": 4.4, "centre_eV": -2.96, "lower_mark_eV": -5.8, "upper_mark_eV": -0.7}}, "states_at_the_fermi_level_per_eV_per_atom": 0.46, "mean_states_per_eV_per_atom_in_ranges_from_the_fermi_level": {"−1.5 to 0 eV": 0.59, "−0.3 to 0 eV": 0.45, "0 to 0.3 eV": 0.5, "0 to 1.5 eV": 0.25}, "shares_at_the_fermi_level_percent": {"Te 5p": 65, "Sn 5p": 9, "Cu 3d": 7, "Sn 5s": 7, "Ag 4d": 5, "Te 5s": 2, "the rest": 5}, "states_at_the_fermi_level_per_eV_per_atom_of_its_element": {"Ag 4d": 0.13, "Cu 3d": 0.21, "Sn 5s": 0.19, "Sn 5p": 0.24, "Te 5s": 0.018, "Te 5p": 0.61}}, "ground_state": {"method": "r²SCAN+rVV10", "program": "our DFT code", "energy_above_hull_meV_per_atom": 84, "magnetic_order": "none"}, "notes_on_the_results": {"notes": ["Part of Sn 5p lies far down, among the s bands, which pull its lower mark down to −11.3 eV, and can pull its centre too, which comes out at −4.06 eV, so neither is given as a value.", "Within 1.5 eV of the Fermi level the density of states, per eV and atom and averaged over about 0.1 eV, is highest (0.72) at −1.35 eV. Unaveraged, it is under 0.002, as in a gap or a very light band, from about +0.97 to +1.17 eV."]}, "run_times": {"this_property": ["Our DFT code, r²SCAN+rVV10 single point with density of states (12 atoms, 160 k-points, 960-point k-mesh for the density of states): 59 s on 16 vCPUs (AMD EPYC)."]}}